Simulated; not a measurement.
{"formula": "K2O", "space_group": "Fm-3m", "property": "band gap", "method": {"name": "HSE06, without phonons or spin–orbit coupling, but for the values that name the coupling", "program": "dft", "known_error": "In our tests on 150 semiconductors to which it gave 1 to 4 eV, HSE06 missed the measured gap by 0.3 eV on average, and was up to about 1 eV too narrow in ionic ones."}, "values": {"band_gap_eV": 3.15, "gap_type": "indirect", "valence_top_at": "X", "conduction_bottom_at": "Γ", "least_direct_gap_eV": 3.67, "least_direct_gap_at": "Γ", "band_gap_with_spin_orbit_eV": 3.15}, "structure": {"cell": {"a": 6.363}, "sites": [["K", "8c", 0.25, 0.25, 0.25], ["O", "4a", 0, 0, 0]], "relaxed_in": "r²SCAN", "starting_structure": "a measured one from the Crystallography Open Database"}, "ground_state": {"method": "r²SCAN", "program": "dft", "energy_above_hull_meV_per_atom": 0, "band_gap_eV": 2.25, "magnetic_order": "none"}, "notes_on_the_results": {"notes": ["Spin–orbit coupling doesn't change the gap in r²SCAN on this structure, and so is taken not to change HSE06's."]}, "run_times": {"this_property": ["HSE06 single point with band energies (3 atoms, 5×5×5 k-mesh, bands at 3 k-points): 5 s on 16 vCPUs (AMD EPYC).", "r²SCAN+SOC single point with band energies (3 atoms, 5×5×5 k-mesh, with a search for the band edges over many further k-points): 6 s on 4 vCPUs (AMD EPYC).", "Together these used 1.7 vCPU-minutes.", "Of these, the runs added for a study of the band edges with spin–orbit coupling (methods run: r²SCAN+SOC) used 24 vCPU-seconds.", "A calculation may also rest on runs that weren't added for it."]}}